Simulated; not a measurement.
{"material": "amorphous Zr₀.₆Hf₀.₄O₂ on SiGe", "family": "amorphous insulators on silicon, germanium and other cubic channels", "design": {"channel": "SiGe", "host": "Zr", "guest": "Hf", "share": 0.4, "nitrogen": 0}, "what": "one periodic stack of amorphous Zr₀.₆Hf₀.₄O₂ and SiGe(001), with two interfaces", "formula": "Hf16Zr24Ge44O96Si44", "method": "A stack is periodic, with two abrupt interfaces on SiGe(001), and has no native oxide, interlayer, hydrogen or fixed charge. The insulator has just enough extra anions to take the electrons of the faces' cut bonds. The channel is an unstrained, ordered cell of eight atoms, and not a random alloy. The insulator was melted and quenched between the faces by the learned potential PET-MAD, with every mass set to 25 u, under restraints that keep the channel whole, its back bonds free of anions, the anions apart and the film unpolarised. Then r²SCAN relaxed it for up to about eight steps at one k-point, with the channel's inner planes held, and lined up the two sides by the potentials at their atoms. The insulator's edges are medians over 6 cells of the glass alone, which PET-MAD quenched and r²SCAN relaxed. They are from PBE0 with 1/ε∞ of exact exchange, in one snapshot of PET-MAD's zero-point and 300 K vibrations. The channel's edges are HSE06's at r²SCAN's lattice, with the valence edge raised as spin–orbit coupling raises r²SCAN's. The code is our DFT code, but for the channel's lattice and spin–orbit shift and the glass's ε∞, which are VASP's.", "check_against_measurements": {"summary": "This method failed its check, against internal photoemission from one group on 12 channels and photoemission from seven groups on silicon. Between channels, a change in the insulator's conduction edge over the channel's valence edge was 0.68 eV off (root mean square), where 0.5 was allowed and predicting no change gives 0.70. A change of insulator was 0.69 eV off for electrons, against 0.64, and 0.87 for holes, against 0.92. Without silica, both were about twice as far off as predicting no change. Against internal photoemission, the conduction edges of insulators other than silica lay 0.5 eV too low on silicon, on average, and 0.5 eV too high on germanium. Barriers for holes were 0.7 eV too high on average, and Al₂O₃'s and HfO₂'s on silicon 0.9 to 2.3 eV too high. Nine of the alloy channels weren't compared, SiGe among them. The channel's gap, which the barrier for electrons subtracts, is unchecked, as are the density, the permittivity and the bonds.", "properties": {}}, "caveats": ["The potential feels no long-range field, and it sets where the ions near the interface end up, and so the interface's dipole. Melting eight pairs again in r²SCAN moved their mean barriers by up to 0.7 eV, and the standard errors leave that out.", "A stack has a gap if r²SCAN gives it over 0.3 eV at its one k-point. The others are averaged in, and the mean is unsound if they are the majority.", "By our own rule, a cell is partly crystallised if its cations' strongest Bragg peak is over half a perfect crystal's. Glassy ones have 0.15 to 0.4 of it, and some lie between.", "The hybrid's gaps of these glasses can miss those of real films by about 2 eV either way. Silica's is 9.9 eV against a measured 8.9 (Afanas'ev and Stesmans, 2000)."], "this_stack": {"electron_barrier_ev": 2.43, "hole_barrier_ev": 2.323, "r2scan_gap_at_one_k_point_ev": 0.261}, "mean_of_all_stacks": {"electron_barrier_ev": 1.736, "hole_barrier_ev": 3.017, "percent_with_a_gap": 70.0}, "partly_crystallised": false, "strongest_bragg_peak_of_the_cations": 0.223, "mean_atom_of_the_channel_faces": {"bonds_to_insulator_anions": 1.938, "bonds_to_insulator_cations": 0.0, "bonds_along_the_face": 0.0, "share_with_under_four_bonds": 0.062}, "largest_force_left_ev_angstrom": 0.091, "quench_ps": 13.8, "structure_from_learned_potential": {"lattice_angstrom": [[11.106, 0.0, 0.0], [0.0, 11.106, 0.0], [0.0, 0.0, 32.273]], "sites_fractional": [["Si", 0.9822, 0.9608, 0.4268], ["Ge", 0.26, 0.2759, 0.4208], ["Si", 0.0441, 0.5232, 0.433], ["Ge", 0.2473, 0.7396, 0.4289], ["Si", 0.5344, 0.0487, 0.4405], ["Ge", 0.7441, 0.2579, 0.4303], ["Si", 0.4763, 0.4641, 0.4418], ["Ge", 0.7813, 0.7532, 0.4316], ["Si", 0.1203, 0.3879, 0.3821], ["Ge", 0.3908, 0.1232, 0.3887], ["Si", 0.1225, 0.8663, 0.3839], ["Ge", 0.3992, 0.6225, 0.3928], ["Si", 0.6109, 0.377, 0.3889], ["Ge", 0.885, 0.1262, 0.3904], ["Si", 0.6231, 0.881, 0.3967], ["Ge", 0.8927, 0.6184, 0.3872], ["Si", 0.0023, 0.25, 0.3443], ["Ge", 0.2498, 0.0023, 0.3457], ["Si", 0.0034, 0.7453, 0.3418], ["Ge", 0.2583, 0.5112, 0.3446], ["Si", 0.503, 0.2509, 0.3435], ["Ge", 0.7464, 0.0026, 0.3479], ["Si", 0.5102, 0.7554, 0.3481], ["Ge", 0.7456, 0.501, 0.3467], ["Si", 0.1223, 0.125, 0.3011], ["Ge", 0.3778, 0.375, 0.3011], ["Si", 0.1223, 0.625, 0.3011], ["Ge", 0.3778, 0.875, 0.3011], ["Si", 0.6223, 0.125, 0.3011], ["Ge", 0.8778, 0.375, 0.3011], ["Si", 0.6223, 0.625, 0.3011], ["Ge", 0.8778, 0.875, 0.3011], ["Si", 0.0027, 0.0, 0.2581], ["Ge", 0.2472, 0.25, 0.2581], ["Si", 0.0027, 0.5, 0.2581], ["Ge", 0.2472, 0.75, 0.2581], ["Si", 0.5027, 0.0, 0.2581], ["Ge", 0.7472, 0.25, 0.2581], ["Si", 0.5027, 0.5, 0.2581], ["Ge", 0.7472, 0.75, 0.2581], ["Si", 0.1223, 0.375, 0.2151], ["Ge", 0.3778, 0.125, 0.2151], ["Si", 0.1223, 0.875, 0.2151], ["Ge", 0.3778, 0.625, 0.2151], ["Si", 0.6223, 0.375, 0.2151], ["Ge", 0.8778, 0.125, 0.2151], ["Si", 0.6223, 0.875, 0.2151], ["Ge", 0.8778, 0.625, 0.2151], ["Si", 0.0027, 0.25, 0.1721], ["Ge", 0.2472, 0.0, 0.1721], ["Si", 0.0027, 0.75, 0.1721], ["Ge", 0.2472, 0.5, 0.1721], ["Si", 0.5027, 0.25, 0.1721], ["Ge", 0.7472, 0.0, 0.1721], ["Si", 0.5027, 0.75, 0.1721], ["Ge", 0.7472, 0.5, 0.1721], ["Si", 0.1223, 0.125, 0.1291], ["Ge", 0.3778, 0.375, 0.1291], ["Si", 0.1223, 0.625, 0.1291], ["Ge", 0.3778, 0.875, 0.1291], ["Si", 0.6223, 0.125, 0.1291], ["Ge", 0.8778, 0.375, 0.1291], ["Si", 0.6223, 0.625, 0.1291], ["Ge", 0.8778, 0.875, 0.1291], ["Si", 0.0033, 0.0024, 0.0861], ["Ge", 0.2497, 0.2446, 0.0858], ["Si", 0.011, 0.4957, 0.0889], ["Ge", 0.2516, 0.7434, 0.0839], ["Si", 0.5029, 0.0038, 0.0867], ["Ge", 0.7426, 0.2506, 0.0842], ["Si", 0.5035, 0.5025, 0.0838], ["Ge", 0.7451, 0.7491, 0.0875], ["Si", 0.1302, 0.377, 0.0447], ["Ge", 0.3842, 0.1278, 0.0418], ["Si", 0.1254, 0.8783, 0.0447], ["Ge", 0.3873, 0.6266, 0.0368], ["Si", 0.6193, 0.3771, 0.0391], ["Ge", 0.8805, 0.1281, 0.0425], ["Si", 0.6215, 0.8783, 0.0456], ["Ge", 0.8884, 0.6252, 0.0514], ["Si", 0.9826, 0.2813, 0.0049], ["Ge", 0.2625, 0.9883, 0.9988], ["Si", 0.9895, 0.76, 0.0074], ["Ge", 0.2708, 0.4731, 0.996], ["Si", 0.4854, 0.263, 0.9951], ["Ge", 0.7695, 0.9759, 0.0008], ["Si", 0.4891, 0.7862, 0.9974], ["Ge", 0.7753, 0.5013, 0.0049], ["O", 0.1549, 0.7236, 0.8848], ["O", 0.8792, 0.3798, 0.9853], ["O", 0.8515, 0.0939, 0.6056], ["O", 0.3582, 0.3017, 0.7518], ["O", 0.0773, 0.1633, 0.625], ["O", 0.1471, 0.6208, 0.445], ["O", 0.6579, 0.1486, 0.6684], ["Hf", 0.9128, 0.9236, 0.7431], ["O", 0.4584, 0.6145, 0.8732], ["O", 0.8955, 0.2938, 0.7261], ["O", 0.6447, 0.1408, 0.4496], ["Zr", 0.7505, 0.7692, 0.9385], ["Hf", 0.706, 0.1983, 0.6156], ["O", 0.2747, 0.3973, 0.6381], ["O", 0.2412, 0.0299, 0.5324], ["O", 0.4582, 0.0459, 0.4827], ["Hf", 0.2368, 0.2193, 0.6424], ["O", 0.2986, 0.7932, 0.4771], ["O", 0.1546, 0.9557, 0.8385], ["Zr", 0.5607, 0.4841, 0.6506], ["O", 0.6426, 0.3691, 0.6072], ["Zr", 0.0273, 0.6868, 0.5973], ["Zr", 0.8159, 0.4809, 0.5974], ["O", 0.3528, 0.1289, 0.603], ["O", 0.4211, 0.0573, 0.8007], ["O", 0.3832, 0.3043, 0.5315], ["Zr", 0.3865, 0.9452, 0.6217], ["O", 0.7691, 0.4906, 0.7341], ["Hf", 0.1947, 0.9324, 0.7035], ["Zr", 0.6759, 0.737, 0.7615], ["O", 0.1339, 0.2771, 0.5481], ["O", 0.5323, 0.4068, 0.7026], ["O", 0.8312, 0.9508, 0.6848], ["O", 0.1838, 0.2502, 0.4692], ["O", 0.697, 0.5034, 0.5455], ["O", 0.5863, 0.2003, 0.5601], ["Zr", 0.878, 0.4499, 0.6892], ["Zr", 0.0109, 0.6667, 0.7661], ["Hf", 0.6062, 0.0304, 0.7902], ["Zr", 0.8357, 0.5021, 0.5029], ["Hf", 0.6472, 0.974, 0.6894], ["O", 0.0104, 0.4672, 0.478], ["O", 0.3063, 0.0972, 0.6829], ["O", 0.7161, 0.6341, 0.8089], ["O", 0.7792, 0.6511, 0.4738], ["Hf", 0.5528, 0.3914, 0.5471], ["O", 0.8495, 0.7386, 0.7398], ["Zr", 0.0255, 0.8485, 0.8577], ["Zr", 0.8765, 0.1245, 0.8406], ["O", 0.2107, 0.0593, 0.7557], ["Hf", 0.0727, 0.5953, 0.9158], ["O", 0.1937, 0.5036, 0.9506], ["O", 0.9522, 0.8198, 0.8031], ["O", 0.0678, 0.8219, 0.7291], ["O", 0.4677, 0.4905, 0.5884], ["O", 0.4363, 0.9453, 0.5593], ["Zr", 0.7462, 0.3412, 0.7703], ["Zr", 0.2787, 0.6211, 0.8423], ["Hf", 0.1131, 0.1194, 0.5052], ["O", 0.3124, 0.8399, 0.7476], ["O", 0.3051, 0.5528, 0.7207], ["O", 0.176, 0.6239, 0.6393], ["O", 0.8849, 0.367, 0.5526], ["O", 0.8749, 0.8431, 0.9906], ["O", 0.5268, 0.4711, 0.4881], ["Zr", 0.2775, 0.8474, 0.5346], ["O", 0.5267, 0.9615, 0.8891], ["Zr", 0.5285, 0.4403, 0.8541], ["O", 0.9481, 0.5531, 0.8152], ["O", 0.3553, 0.7981, 0.8396], ["O", 0.0477, 0.6851, 0.9709], ["Zr", 0.9695, 0.9874, 0.6418], ["O", 0.37, 0.4831, 0.8146], ["Hf", 0.8059, 0.5957, 0.8583], ["O", 0.005, 0.2428, 0.8721], ["O", 0.9153, 0.7117, 0.8971], ["Zr", 0.2902, 0.9273, 0.8025], ["Zr", 0.4169, 0.7235, 0.7095], ["Hf", 0.5244, 0.7971, 0.8641], ["O", 0.7317, 0.5385, 0.6533], ["O", 0.5858, 0.4077, 0.7953], ["O", 0.8514, 0.3179, 0.6325], ["O", 0.1681, 0.6755, 0.7968], ["O", 0.5528, 0.185, 0.9606], ["O", 0.5826, 0.8456, 0.808], ["Zr", 0.3745, 0.136, 0.7413], ["Zr", 0.4302, 0.1155, 0.5414], ["O", 0.7658, 0.6022, 0.9633], ["O", 0.6979, 0.0796, 0.8427], ["O", 0.1563, 0.4939, 0.8654], ["O", 0.1287, 0.7778, 0.5559], ["O", 0.374, 0.8716, 0.9892], ["O", 0.0285, 0.5328, 0.7189], ["Hf", 0.1794, 0.4883, 0.6836], ["O", 0.2392, 0.5331, 0.5502], ["O", 0.6892, 0.4756, 0.8772], ["O", 0.9377, 0.4702, 0.8966], ["O", 0.8534, 0.3169, 0.8192], ["O", 0.3371, 0.8482, 0.6719], ["O", 0.9626, 0.1126, 0.5342], ["O", 0.882, 0.8733, 0.4476], ["O", 0.9386, 0.0795, 0.7817], ["O", 0.6749, 0.1828, 0.7674], ["O", 0.7762, 0.3552, 0.4719], ["Hf", 0.0294, 0.3947, 0.834], ["O", 0.6916, 0.7366, 0.8827], ["O", 0.9408, 0.8207, 0.6203], ["O", 0.0253, 0.2267, 0.9611], ["O", 0.3484, 0.7686, 0.5888], ["O", 0.5209, 0.2703, 0.8769], ["O", 0.5523, 0.9512, 0.6377], ["O", 0.3433, 0.3965, 0.449], ["O", 0.9261, 0.9865, 0.875], ["Hf", 0.911, 0.3023, 0.9197], ["O", 0.0763, 0.0081, 0.4606], ["Zr", 0.3231, 0.5972, 0.6021], ["Zr", 0.2326, 0.3907, 0.5153], ["Hf", 0.4427, 0.4594, 0.756], ["O", 0.9106, 0.6022, 0.5589], ["O", 0.5245, 0.0373, 0.7301], ["O", 0.7229, 0.9588, 0.949], ["Hf", 0.0467, 0.2043, 0.7409], ["O", 0.1397, 0.302, 0.6957], ["O", 0.5716, 0.7553, 0.9583], ["O", 0.5144, 0.6332, 0.7545], ["O", 0.4426, 0.6222, 0.6552], ["O", 0.778, 0.199, 0.9058], ["O", 0.7281, 0.9328, 0.756], ["O", 0.3826, 0.3601, 0.9815], ["O", 0.963, 0.528, 0.6358], ["Zr", 0.6035, 0.1265, 0.9003], ["O", 0.1455, 0.9389, 0.6433], ["Zr", 0.9693, 0.2304, 0.5793], ["O", 0.5828, 0.8018, 0.7068], ["O", 0.0285, 0.0432, 0.7047], ["O", 0.0976, 0.3056, 0.788]]}, "structure_after_r2scan": {"lattice_angstrom": [[11.106, 0.0, 0.0], [0.0, 11.106, 0.0], [0.0, 0.0, 32.273]], "sites_fractional": [["Si", 0.9764, 0.9611, 0.4245], ["Ge", 0.254, 0.2726, 0.4187], ["Si", 0.0351, 0.5212, 0.4294], ["Ge", 0.2377, 0.7386, 0.4267], ["Si", 0.5276, 0.0444, 0.4387], ["Ge", 0.7358, 0.2548, 0.4285], ["Si", 0.4682, 0.4624, 0.4389], ["Ge", 0.7749, 0.7537, 0.4292], ["Si", 0.1163, 0.384, 0.3806], ["Ge", 0.3859, 0.1225, 0.3883], ["Si", 0.1173, 0.8662, 0.3825], ["Ge", 0.3927, 0.6244, 0.3922], ["Si", 0.6059, 0.3745, 0.3878], ["Ge", 0.8806, 0.1281, 0.39], ["Si", 0.6182, 0.8787, 0.3962], ["Ge", 0.886, 0.62, 0.3857], ["Si", 0.999, 0.2475, 0.3432], ["Ge", 0.2476, 0.0002, 0.3449], ["Si", 0.0007, 0.7435, 0.3407], ["Ge", 0.2559, 0.5086, 0.3441], ["Si", 0.4997, 0.2485, 0.3426], ["Ge", 0.744, 0.0006, 0.3476], ["Si", 0.5075, 0.7538, 0.3472], ["Ge", 0.7428, 0.4983, 0.3457], ["Si", 0.1223, 0.125, 0.3011], ["Ge", 0.3778, 0.375, 0.3011], ["Si", 0.1223, 0.625, 0.3011], ["Ge", 0.3778, 0.875, 0.3011], ["Si", 0.6223, 0.125, 0.3011], ["Ge", 0.8778, 0.375, 0.3011], ["Si", 0.6223, 0.625, 0.3011], ["Ge", 0.8778, 0.875, 0.3011], ["Si", 0.0027, 0.0, 0.2581], ["Ge", 0.2472, 0.25, 0.2581], ["Si", 0.0027, 0.5, 0.2581], ["Ge", 0.2472, 0.75, 0.2581], ["Si", 0.5027, 0.0, 0.2581], ["Ge", 0.7472, 0.25, 0.2581], ["Si", 0.5027, 0.5, 0.2581], ["Ge", 0.7472, 0.75, 0.2581], ["Si", 0.1223, 0.375, 0.2151], ["Ge", 0.3778, 0.125, 0.2151], ["Si", 0.1223, 0.875, 0.2151], ["Ge", 0.3778, 0.625, 0.2151], ["Si", 0.6223, 0.375, 0.2151], ["Ge", 0.8778, 0.125, 0.2151], ["Si", 0.6223, 0.875, 0.2151], ["Ge", 0.8778, 0.625, 0.2151], ["Si", 0.0027, 0.25, 0.1721], ["Ge", 0.2472, 0.0, 0.1721], ["Si", 0.0027, 0.75, 0.1721], ["Ge", 0.2472, 0.5, 0.1721], ["Si", 0.5027, 0.25, 0.1721], ["Ge", 0.7472, 0.0, 0.1721], ["Si", 0.5027, 0.75, 0.1721], ["Ge", 0.7472, 0.5, 0.1721], ["Si", 0.1223, 0.125, 0.1291], ["Ge", 0.3778, 0.375, 0.1291], ["Si", 0.1223, 0.625, 0.1291], ["Ge", 0.3778, 0.875, 0.1291], ["Si", 0.6223, 0.125, 0.1291], ["Ge", 0.8778, 0.375, 0.1291], ["Si", 0.6223, 0.625, 0.1291], ["Ge", 0.8778, 0.875, 0.1291], ["Si", 0.0004, 0.004, 0.086], ["Ge", 0.2467, 0.2468, 0.086], ["Si", 0.0099, 0.4965, 0.0882], ["Ge", 0.253, 0.7421, 0.0837], ["Si", 0.5042, 0.0016, 0.0867], ["Ge", 0.7422, 0.2501, 0.0838], ["Si", 0.5022, 0.5026, 0.0833], ["Ge", 0.7454, 0.7487, 0.0875], ["Si", 0.1261, 0.3752, 0.043], ["Ge", 0.3889, 0.1356, 0.0427], ["Si", 0.1147, 0.8711, 0.0447], ["Ge", 0.3828, 0.6228, 0.0351], ["Si", 0.6186, 0.3772, 0.0384], ["Ge", 0.8764, 0.1262, 0.0406], ["Si", 0.6209, 0.8752, 0.0445], ["Ge", 0.886, 0.6242, 0.0497], ["Si", 0.979, 0.2783, 0.0031], ["Ge", 0.2786, 0.9711, 0.0125], ["Si", 0.9833, 0.756, 0.0039], ["Ge", 0.2657, 0.4687, 0.9943], ["Si", 0.4867, 0.2669, 0.993], ["Ge", 0.7645, 0.9728, 0.9987], ["Si", 0.4886, 0.7807, 0.9973], ["Ge", 0.7733, 0.4994, 0.0032], ["O", 0.1487, 0.7148, 0.8818], ["O", 0.8755, 0.3763, 0.9833], ["O", 0.845, 0.0904, 0.6035], ["O", 0.3463, 0.2972, 0.7463], ["O", 0.0701, 0.161, 0.6219], ["O", 0.1403, 0.6164, 0.4407], ["O", 0.6429, 0.1367, 0.6635], ["Hf", 0.9028, 0.9164, 0.7411], ["O", 0.4501, 0.6065, 0.8711], ["O", 0.8858, 0.2882, 0.7237], ["O", 0.6407, 0.1335, 0.4465], ["Zr", 0.7434, 0.7652, 0.9367], ["Hf", 0.6971, 0.1913, 0.6124], ["O", 0.2767, 0.3849, 0.6389], ["O", 0.23, 0.0218, 0.53], ["O", 0.4527, 0.0415, 0.4812], ["Hf", 0.2299, 0.2087, 0.642], ["O", 0.287, 0.7884, 0.4756], ["O", 0.1471, 0.9466, 0.8372], ["Zr", 0.546, 0.4715, 0.6491], ["O", 0.6307, 0.3612, 0.6043], ["Zr", 0.0121, 0.6806, 0.5961], ["Zr", 0.7998, 0.4769, 0.5952], ["O", 0.3411, 0.1203, 0.6012], ["O", 0.4152, 0.0541, 0.7992], ["O", 0.3758, 0.2948, 0.5287], ["Zr", 0.3687, 0.9335, 0.6211], ["O", 0.761, 0.4857, 0.7327], ["Hf", 0.1857, 0.9243, 0.7029], ["Zr", 0.6667, 0.7291, 0.7604], ["O", 0.1236, 0.2754, 0.5448], ["O", 0.5285, 0.3986, 0.7025], ["O", 0.8217, 0.9459, 0.6827], ["O", 0.176, 0.2456, 0.4665], ["O", 0.6847, 0.498, 0.5427], ["O", 0.5782, 0.1902, 0.5577], ["Zr", 0.8663, 0.446, 0.687], ["Zr", 0.0007, 0.6572, 0.7638], ["Hf", 0.5994, 0.024, 0.7886], ["Zr", 0.8259, 0.5013, 0.501], ["Hf", 0.6361, 0.965, 0.6876], ["O", 0.9971, 0.4669, 0.474], ["O", 0.3013, 0.0853, 0.6815], ["O", 0.7095, 0.6257, 0.8074], ["O", 0.7696, 0.649, 0.4706], ["Hf", 0.5425, 0.3845, 0.5449], ["O", 0.8403, 0.7317, 0.7379], ["Zr", 0.0166, 0.84, 0.856], ["Zr", 0.8676, 0.1187, 0.8397], ["O", 0.2028, 0.0524, 0.7546], ["Hf", 0.0665, 0.5883, 0.9136], ["O", 0.1902, 0.4993, 0.9484], ["O", 0.9468, 0.8117, 0.8009], ["O", 0.0576, 0.8138, 0.7266], ["O", 0.4568, 0.4846, 0.5853], ["O", 0.4227, 0.9351, 0.5584], ["Zr", 0.7387, 0.3355, 0.7689], ["Zr", 0.2711, 0.6136, 0.8399], ["Hf", 0.1048, 0.1171, 0.5039], ["O", 0.3063, 0.8365, 0.7467], ["O", 0.2997, 0.5456, 0.7203], ["O", 0.1618, 0.6016, 0.6373], ["O", 0.8747, 0.3655, 0.5504], ["O", 0.8714, 0.8413, 0.9866], ["O", 0.5163, 0.4658, 0.4856], ["Zr", 0.263, 0.8391, 0.5333], ["O", 0.5184, 0.9522, 0.8875], ["Zr", 0.519, 0.4294, 0.8536], ["O", 0.9389, 0.544, 0.8131], ["O", 0.3486, 0.7895, 0.8364], ["O", 0.0454, 0.6854, 0.9674], ["Zr", 0.9622, 0.9852, 0.6401], ["O", 0.3626, 0.4717, 0.8136], ["Hf", 0.7976, 0.5873, 0.8571], ["O", 0.9986, 0.2353, 0.8701], ["O", 0.9097, 0.7047, 0.8944], ["Zr", 0.2841, 0.9248, 0.8017], ["Zr", 0.4074, 0.7149, 0.7088], ["Hf", 0.516, 0.7884, 0.8624], ["O", 0.7144, 0.5289, 0.6518], ["O", 0.5775, 0.3972, 0.7945], ["O", 0.8406, 0.3144, 0.63], ["O", 0.1602, 0.6598, 0.7933], ["O", 0.5503, 0.1838, 0.9593], ["O", 0.5754, 0.8385, 0.8067], ["Zr", 0.3663, 0.1297, 0.74], ["Zr", 0.4214, 0.1048, 0.5408], ["O", 0.7639, 0.5978, 0.9605], ["O", 0.6902, 0.0709, 0.8413], ["O", 0.1487, 0.4865, 0.8634], ["O", 0.1139, 0.7692, 0.5539], ["O", 0.3748, 0.8712, 0.9858], ["O", 0.0212, 0.5256, 0.7154], ["Hf", 0.1768, 0.4744, 0.6842], ["O", 0.2325, 0.5272, 0.5475], ["O", 0.6812, 0.4664, 0.875], ["O", 0.9304, 0.4625, 0.8944], ["O", 0.8472, 0.3091, 0.8171], ["O", 0.3188, 0.8306, 0.6705], ["O", 0.9521, 0.1128, 0.5314], ["O", 0.876, 0.8734, 0.4447], ["O", 0.9293, 0.073, 0.7799], ["O", 0.6698, 0.1755, 0.7657], ["O", 0.765, 0.3532, 0.47], ["Hf", 0.0226, 0.3873, 0.8323], ["O", 0.6845, 0.7296, 0.881], ["O", 0.9326, 0.8208, 0.6178], ["O", 0.0215, 0.2224, 0.9593], ["O", 0.3314, 0.7598, 0.5881], ["O", 0.5163, 0.258, 0.8753], ["O", 0.5334, 0.9364, 0.6378], ["O", 0.3343, 0.3958, 0.4457], ["O", 0.9174, 0.9781, 0.8727], ["Hf", 0.9061, 0.2953, 0.918], ["O", 0.0697, 0.007, 0.4587], ["Zr", 0.3117, 0.5876, 0.6011], ["Zr", 0.2283, 0.3851, 0.5126], ["Hf", 0.4368, 0.4508, 0.7555], ["O", 0.8955, 0.6001, 0.5566], ["O", 0.5173, 0.0314, 0.7286], ["O", 0.7147, 0.9573, 0.947], ["Hf", 0.0339, 0.1966, 0.7399], ["O", 0.1298, 0.2911, 0.6939], ["O", 0.5659, 0.749, 0.9569], ["O", 0.5064, 0.6246, 0.7538], ["O", 0.4317, 0.6123, 0.6538], ["O", 0.7736, 0.1925, 0.9032], ["O", 0.719, 0.9248, 0.754], ["O", 0.3801, 0.3586, 0.9788], ["O", 0.9399, 0.532, 0.6332], ["Zr", 0.5992, 0.1158, 0.8994], ["O", 0.1412, 0.9397, 0.6413], ["Zr", 0.9595, 0.2287, 0.5771], ["O", 0.573, 0.7926, 0.7055], ["O", 0.0204, 0.0364, 0.7032], ["O", 0.0892, 0.3018, 0.7854]]}, "definitions": "The barrier for holes is the channel's valence edge less the insulator's, and that for electrons is the insulator's conduction edge less the channel's. By our own rule, the glass's valence edge passes over one filled level for every 20 anions, which in oxides usually puts it 0.2 to 0.7 eV under the highest, and with nitrogen can put it further. Its conduction edge passes over up to as many empty levels that are spread over fewer than ten atoms.", "run_times": ["r²SCAN and HSE06 on the channel's crystal in our DFT code (8 atoms): 40 s on 16 vCPUs (AMD EPYC).", "melt, quench and vibrations of the glass with PET-MAD, 6 runs (99 atoms): 1,718 to 1,877 s each on 4 vCPUs (AMD EPYC).", "r²SCAN relaxation of the glass in our DFT code, 6 runs (99 atoms): 141 to 843 s each on 16 vCPUs (AMD EPYC, Intel Xeon).", "levels of the glass in our DFT code, once with HSE06 and twice with dielectric-dependent PBE0, 6 runs (99 atoms): 269 to 452 s each on 16 vCPUs (AMD EPYC).", "melt and quench of the insulator on the channel with PET-MAD, 10 runs (224 atoms): 960 to 1,468 s each on 16 vCPUs (AMD EPYC).", "r²SCAN relaxation of the stack in our DFT code, 10 runs (224 atoms): 193 to 533 s each on 16 vCPUs (AMD EPYC, Intel Xeon)."]}